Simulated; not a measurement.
{"step": "AlH(CH3)2* → AlH(CH3)* + CH3*", "covered_by": "Br*, 12 in the cell, or 8.6 a nm²", "face": "Al₃Ti(110)", "about": "Part of a network of reactions for the thermal atomic layer deposition of Al3Ti on itself. The slab was cut from the crystal at rev-vdW-DF2's lattice (a = 3.833, c = 8.610 Å), and is 8.1 Å thick, with its lowest 57% of atoms held and Al outermost. In rev-vdW-DF2 it had the lowest surface energy of 23 endings of 9 low-index faces that aren't polar, each in its smallest cell, at chemical potentials midway between those of the film's equilibria with its two neighbouring solids. In rev-vdW-DF2's tests of this slab with Cl, CO and an adatom, a finer k-mesh than the energies' moved an energy of adsorption by up to 0.03 eV (1.9%), a wider cell (where the site was the same) by 0.007 eV (0.5%), and more held layers by 0.07 eV (4.5%), where the percentages are of those energies' mean size.", "method": "Plane-wave PAW DFT in our DFT code. rev-vdW-DF2 made the structures and vibrations, from starts that learned potentials proposed, and r²SCAN+rVV10, optB88-vdW and RPBE are single points on those structures. optB88-vdW is close kin to rev-vdW-DF2, so their agreement shows little. RPBE has no dispersion, so it binds large fragments too weakly, to the slab and to each other. A star marks what is adsorbed. Energies are electronic, with no zero-point energy unless they say so. PET-MAD ran with D3 dispersion. The slab is Al66Ti18, with its lowest 48 atoms held, in a cell of 1.40 nm² by 27.5 Å, with a dipole correction. Its k-mesh is 2×2 shifted for structures and 3×3 shifted for energies, which are extrapolated from a Gaussian smearing of 0.2 eV. Each energy had a search for lower electronic states. rev-vdW-DF2's also tested for a magnet, and the other methods have spin only where it found one. In a bond or a structure the slab's atoms are marked (s) and the layer's (l), and z is from the slab's highest atom under the layer alone. Atoms count as bonded within 1.22 times the sum of their covalent radii plus 0.1 Å, and hollows of different stacking aren't told apart. Wavenumbers are with the slab held still, so by the reduced mass the stretch of a bond to one of its atoms is too low, by up to about half where that atom is much the lighter. The layer is held still too, so the stretch of a heavy atom's bond to one of its light atoms can be several times too low. The layer's copies are spectators, and whatever the equation names is added to them. Every structure has that same count, which stay whole on the slab but are arranged anew, and its energy is taken against the layer alone, as its own search arranged it, which needn't be the lowest way. What is added can squeeze the spectators into the rest of a small cell, which can cost more than on a wide face at this coverage. Only a metal atom that is added, bare or in a complex, may bond to spectators, and not if one of its ligands is their like. Any other bond to one counts as another species, and so as another step. Whether such a layer would form, or last at a process's temperature, isn't tested here. Each reactant and product is at its lowest found, in a cell of its own with the whole layer. But AlH(CH3)2* was sought by landing the free molecule, so a lower form may lie behind a barrier. A path may pass through such a form, and the values still count from the given one.", "the_layer_alone_in_rev-vdW-DF2": {"copies_by_their_bonds": {"Br to 2 Al and 1 Ti": 5, "Br to 1 Al": 4, "Br to 2 Al": 3}, "it_rebuilds_the_face": "It moves atoms of the slab by up to about 1.6 Å."}, "search": "The learned potential PET-MAD began 36 scans and 80 guesses with the bonds half made, tried tops in 64 further arrangements of the spectators, and refined the lowest. Another search began from a low pose of AlH(CH3)2* that DFT had relaxed, and DFT also tried pulling that apart. DFT tried only the lowest few paths, and a lower one may exist. Moves between sites, of the spectators too, are taken to be faster than the step.", "known_errors": ["Against 15 barriers of small molecules on Ru, Rh, Ir and NiAl, derived from measurements (three are those of functionals that match molecular beams, one of them RPBE), the mean absolute error was 0.41 eV (46% of the mean size) in rev-vdW-DF2, 0.50 (55%) in r²SCAN+rVV10, 0.35 (39%) in optB88-vdW and 0.16 (18%) in RPBE. On average rev-vdW-DF2 put the 7 from the gas 0.56 eV (77%) too low, the 5 splittings on the surface 0.29 eV (31%) too low and the 3 recombinations 0.28 eV (22%) too high. In rev-vdW-DF2, 29 differences between them of over 0.2 eV (0.87 on average) were 58% off, and 86% had the right sign. So rev-vdW-DF2 missed our pass mark (0.2 eV and 25%, with differences under 50% off and 85% right in sign). RPBE met it. Trends between faces are barely tested. No measured case had a halogen, a precursor or a large ligand, or was on Mo or a silicide.", "In all 26 whole reactions that were checked against tabulated enthalpies (of metal halides, carbonyls and RuO₄), all four methods put the way from the gaseous precursor to the film too far uphill, by a mean 1.6 to 1.9 eV a molecule (47% to 57% of the mean size). Their spread doesn't show this error, and how it's shared among the steps is unknown.", "That check is of clean faces. Among spectators only two values were checked, water's binding among O on Ru and CO's barrier to burning among O on Rh (with 0.44 of a layer, against the measured 0.5), and the mean absolute error was 0.18 eV (20% of the mean size) in rev-vdW-DF2, 0.33 (37%) in r²SCAN+rVV10, 0.18 (21%) in optB88-vdW and 0.27 (30%) in RPBE. These are too few for a pass.", "A lower arrangement may exist. A fragment that is no step's reactant has seldom had such a start.", "Of 161 random states and tops on covered faces, a search twice as long from another seed found one lower by over 0.1 eV for 29 (18%), by 1.12 eV at most, and only a higher one for 25. It found one for 1 of the 2 that had none.", "In 14 random cases with no spin in the narrower cells, VASP's r²SCAN+rVV10 gave the saddles' heights over their two ends within 0.008 eV of this program's on average (1.0% of their mean size), and 0.04 eV at worst."], "outcome": "On the lowest proposed path DFT couldn't converge this step's saddle, so the barrier is only an estimate, which may be too high or too low. The top is no stationary point: DFT relaxed it with its reacting coordinates held where PET-MAD's path was highest, and with springs on any other bond within the adsorbate that was about to part. ", "top_above_the_reactants_eV": {"clean": {"rev-vdW-DF2": 0.0, "r²SCAN+rVV10": 0.0, "optB88-vdW": 0.0, "RPBE": 0.0}}, "top_above_the_free_molecule_eV": {"clean": {"rev-vdW-DF2": -1.48, "r²SCAN+rVV10": -1.71, "optB88-vdW": -1.43, "RPBE": -0.81}}, "top_above_the_products_eV": {"clean": {"rev-vdW-DF2": -0.04, "r²SCAN+rVV10": -0.12, "optB88-vdW": -0.02, "RPBE": 0.09}}, "reaction_energy_eV": {"covered": {"r²SCAN+rVV10": -0.55, "RPBE": -0.62, "signs": "agree"}, "clean": {"rev-vdW-DF2": 0.04, "r²SCAN+rVV10": 0.12, "optB88-vdW": 0.02, "RPBE": -0.09}}, "in_rev-vdW-DF2": {"apart": {"AlH(CH3)2*": "H to 1 Al; Al to a spectator's Br", "AlH(CH3)*": "H to 1 Ti; Al to a spectator's Br (×4)", "CH3*": "C to 1 Al"}, "at_the_top": {"bonds_to_the_slab_Å": {"Al1–Al(s)": [2.74], "C6–Al(s)": [2.08], "H10–Al(s)": [1.77]}, "own_bonds_Å": {"Al1–C2": 1.96, "Al1–C6": 2.52, "Al1–H10": 1.74}, "bader_charge_e": -0.02, "bader_charges_e": {"Al1": 2.2, "C2": -0.71, "C6": -0.82}, "work_function_eV": {"the_layer_alone": 5.46, "with_it": 5.04}, "wavenumbers_cm-1": "101i 87 131 150 186 219 244 271 328 417 555 627 684 696 709 874 1169 1186 1218 1279 1380 1389 1395 1405 2888 2937 2977 3010 3040 3076", "to_the_nearest_spectators_Å": ["Al1–Br(l) 2.44", "Al1–Br(l) 2.73", "Al1–Br(l) 2.92", "H7–Br(l) 2.55"]}}, "notes": ["AlH(CH3)2* is bound differently on the clean face (Al to 2 Al and 1 Ti; C to 1 Al; H to 1 Al), so the two faces' values are of unlike states.", "AlH(CH3)* is bound differently on the clean face (Al to 3 Al and 1 Ti; H to 1 Al), so the two faces' values are of unlike states.", "The clean face's top is no saddle.", "Where a top lies below the reactants or the products, the barrier is only the rise to the higher of those."], "doubts": ["Some of these results are doubtful; see the notes after them."], "notes_on_the_results": {"doubts": ["AlH(CH3)2*, with the layer, moves an atom of the slab by about 1.66 Å, so it doesn't simply lie on the face as that was cut.", "In rev-vdW-DF2 1 of 4 starts of AlH(CH3)2* didn't stay as they were. The lowest of those moved an atom of the surface by 2.8 Å, 0.31 eV below the given state, which may be short-lived.", "In rev-vdW-DF2 2 of 6 starts of AlH(CH3)2* on the clean face didn't stay as they were. The lowest of those became AlH(CH3)* + CH3*, 0.03 eV below the given state, which may be short-lived.", "AlH(CH3)*, with the layer, moves an atom of the slab by about 1.96 Å, so it doesn't simply lie on the face as that was cut.", "In rev-vdW-DF2 2 of 5 starts of AlH(CH3)* didn't stay as they were. The lowest of those became Al(CH3)* + H*, 0.35 eV below the given state, which may be short-lived.", "The top, with the layer, moves an atom of the slab by about 1.85 Å, so it doesn't simply lie on the face as that was cut.", "The top is taken against the reactant's rearranged layer too."]}, "run_times": ["a search for a fragment's layers with the learned potential PET-MAD (102 atoms): 3,345 s on 16 vCPUs (AMD EPYC).", "anneals by molecular dynamics, and relaxations with a learned potential, and not DFT (96 atoms): 150 s on one shared H100.", "relaxations with a learned potential, and not DFT (96 atoms): 1 s on one shared H100.", "rev-vdW-DF2 relaxation of a slab in our DFT code, 5 runs (96 atoms): 72 to 113 s each on 16 vCPUs (AMD EPYC, Intel Xeon).", "rev-vdW-DF2 single point on a slab in our DFT code, with a search for lower electronic states, 6 runs (96 to 106 atoms): 21 to 255 s each on 16 vCPUs (AMD EPYC, Intel Xeon).", "a search for a fragment's poses with the learned potential PET-MAD (94 atoms): 1,845 s on 16 vCPUs (Intel Xeon).", "a search for a step's saddles with the learned potential PET-MAD, 3 runs (94 to 106 atoms): 963 to 3,881 s each on 16 vCPUs (AMD EPYC).", "a search for a fragment's poses among spectators with the learned potential PET-MAD (106 atoms): 1,022 s on 16 vCPUs (Intel Xeon).", "rev-vdW-DF2 search for a saddle and its ends in our DFT code, with the learned potential PET-MAD choosing the steps, 3 runs (106 atoms): 683 to 791 s each on 16 vCPUs (AMD EPYC, Intel Xeon).", "r²SCAN+rVV10 single point on a slab in our DFT code, with a search for lower electronic states, 3 runs (96 to 106 atoms): 120 to 159 s each on 16 vCPUs (AMD EPYC).", "optB88-vdW single point on a slab in our DFT code, with a search for lower electronic states, 3 runs (96 to 106 atoms): 38 to 78 s each on 16 vCPUs (AMD EPYC, Intel Xeon).", "RPBE single point on a slab in our DFT code, with a search for lower electronic states, 3 runs (96 to 106 atoms): 28 to 37 s each on 16 vCPUs (AMD EPYC).", "rev-vdW-DF2 force constants of an adsorbate by finite differences in our DFT code, 2 runs (106 atoms): 955 to 1,009 s each on 16 vCPUs (Intel Xeon)."]}